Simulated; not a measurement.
{"formula": "Sc2Mg2AgAu2Zn", "space_group": "P-4m2", "property": "optical response and colour of a metal", "method": {"name": "r²SCAN", "program": "dft", "known_error": "In our tests on 21 metals, its reflectance near 633 nm missed the measured one by 4 percentage points in the median, but by 19 to 28 in copper, TiN and AuAl₂, and in an earlier test by 38 in VN."}, "notes": ["The spectrum is that of independent particles, without local fields or spin–orbit coupling. The free electrons' damping isn't calculated, but taken as 0.1 eV. The transitions between bands are smeared by 0.1 eV, and their lifetimes, which would smooth peaks and dips, are left out.", "A reflectance is a flat surface's at normal incidence, and the colour is that of its mirror reflection in daylight. They and ε are means over polarisations. The film is free-standing and has that mean ε, and the sunlight is AM1.5G. The sphere is far smaller than the wavelength, and a value for a range is a mean over photon energy. The dip is the lowest clear local minimum from 390 to 750 nm, and its place is only rough.", "r²SCAN puts the filled d bands of Au too high, so any transitions from them begin too low, in a true metal by some tenths of an eV.", "The lowest plasmon is taken as the first energy at which ε₁ rises through zero with an ε₂ under 2, or under 5 if that zero is sharp. The strongest peak of energy loss can lie far higher. Over 8 eV ε₁ often grazes zero, so the plasmon can be many eV wide, and another zero could have counted. Its energy hasn't been tested against measurement."], "values": {"unscreened_plasma_energy_of_free_electrons_eV": 5.06, "least_unscreened_plasma_energy_over_polarisations_eV": 4.99, "polarisation_of_plasmon_and_onset": "none, as they are those of the mean ε", "lowest_plasmon_eV": 12.15, "interband_onset_eV": null, "reflectance_percent": {"450 nm": 36, "550 nm": 48, "633 nm": 59, "650 nm": 62}, "permittivity_at_633_nm": {"ε1": -6.1, "ε2": 8.0}, "dip_in_reflectance": {"wavelength_nm": 450, "reflectance_percent": 36}, "interband_ε2": {"0.5 eV": 93, "0.75 eV": 48, "1 eV": 34, "1.25 eV": 18, "1.5 eV": 11, "2 eV": 7.7, "3 eV": 9.3, "5 eV": 8.0}, "plasmonic_quality_−ε1/ε2_at_633_nm": 0.76, "colour_CIELAB": {"L*": 75, "a*": 4, "b*": 14, "C*": 14}, "sunlight_absorbed_by_an_opaque_piece_percent": 34, "daylight_through_a_10_nm_film_percent": 46, "width_of_hyperbolic_range_eV": 0.0, "absorption_of_a_small_sphere_in_water_um2_per_um3": {"400 to 700 nm": 28, "700 to 1350 nm": 4.7}, "mean_interband_ε2_from_800_to_2500_nm": 35}, "structure": {"cell": {"a": 4.691, "c": 6.621}, "sites": [["Sc", "2g", 0, 0.5, 0.2543], ["Mg", "2g", 0, 0.5, 0.7493], ["Ag", "1a", 0, 0, 0], ["Au", "1b", 0.5, 0.5, 0], ["Au", "1d", 0, 0, 0.5], ["Zn", "1c", 0.5, 0.5, 0.5]], "relaxed_in": "r²SCAN", "starting_structure": "a calculated one from the Open Quantum Materials Database"}, "ground_state": {"method": "r²SCAN", "program": "dft", "energy_above_hull_meV_per_atom": 3, "magnetic_order": "none"}, "notes_on_the_results": {"notes": ["The free electrons' plasma energy is 5.06 eV (5.1 across c and 5.0 along c). The mean ε₁ first rises through zero at 2.65 eV, but with an ε₂ of 7.5 that is too damped to count as a plasmon. The lowest zero that is sharp, or has little loss, is the plasmon at 12.15 eV.", "Up to 8 eV, the mean ε₂ of the transitions between bands has a local peak of 10 at 3.6 eV. It is already over 1 at 0.3 eV, the lowest energy that is looked at, so no onset is given. A clear window, in which it stays under 1 just above the plasmon, is looked for only where the plasmon lies under 5 eV.", "Between 0.5 and 5 eV, a small sphere of it in water absorbs with its most prominent peak at 2.56 eV, where its cross-section for each volume is 32 μm² per μm³ and ε is −1.3 + 7.5i for the polarisation that absorbs most. By 5 eV that cross-section has risen further, to 56. The sphere's plasmon needs ε₁ near −3.5 and a small ε₂.", "From 4.97 eV to 5.07 eV, ε₁ is negative for one polarisation and positive for another, and that is the widest of several such stretches. But to count as hyperbolic it has to be larger in size than ε₂ in both, and no such range is 0.05 eV wide. Within that stretch it comes nearest at 5.02 eV, where ε is −0.28 + 8.2i across c and 0.24 + 7.9i along c."]}, "run_times": {"this_property": ["r²SCAN single point with independent-particle optics (8 atoms, 392 k-points, 53 empty bands, k·p interpolation between the k-points): 31 min on 4 vCPUs (AMD EPYC)."]}}